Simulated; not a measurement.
{"formula": "La2AuSn2", "space_group": "C2/m", "property": "magnetic ground state among collinear orders", "method": {"name": "r²SCAN", "program": "dft", "known_error": "On metals with no moment on V to Ni or in an f shell in our tests, it told rightly whether a magnet has a net moment or is an antiferromagnet in 4 of 7, gave moments to 7 of 18 that have no magnetic order, and made weak magnets' moments several times too large. Its competing phases and elements may have used any of our builds. Put on one zero, their energies agreed within 0.13 meV per atom in nine of ten, but about one magnetic run in fifty ended in another state."}, "notes": ["The moments are spins alone, and a site's is that within a sphere whose radius is about 0.4 of its atom's shortest bond.", "A label such as La1 counts that element's sites, in the structure's order.", "The values with spin–orbit coupling rest on a further run, with no atom moved and the spins started along c. All the others leave it out.", "r²SCAN can give a metal moments that are too large, or that the real one lacks, and can choose the wrong order."], "caution": "Some of these results are doubtful; see the notes after them.", "values": {"magnetic_order": "ferromagnetic", "kind_of_order_is_decided_in_this_method": false, "net_moment_μB_per_formula_unit": 0.83, "magnetisation_T": 0.068, "site_moments_μB": {"La1": 0.08, "La2": 0.22}, "spin_polarisation_at_fermi_level_percent": -36, "with_spin_orbit": {"sizes_of_spin_moments_μB": {"La": {"from": 0.08, "to": 0.22}}, "net_spin_moment_μB_per_formula_unit": 0.83}, "without_it_on_the_same_k_points": {"sizes_of_spin_moments_μB": {"La": {"from": 0.08, "to": 0.22}}, "net_spin_moment_μB_per_formula_unit": 0.84}, "list_of_orders": [{"order": "spins opposed in none of the La2–La2 pairs at 3.84 Å and all at 8.57 Å", "energy_meV_per_magnetic_atom": -0.1}, {"order": "parallel spins", "energy_meV_per_magnetic_atom": 0}, {"order": "spins opposed in half of the La2–La2 pairs at 3.84 Å and all at 8.57 Å", "energy_meV_per_magnetic_atom": 12.0}, {"order": "spins opposed in all of the La2–La2 pairs at 3.84 Å and all at 8.57 Å", "energy_meV_per_magnetic_atom": 28}]}, "structure": {"cell": {"a": 11.612, "b": 4.766, "c": 11.561, "beta": 117.91}, "sites": [["La", "4i", 0.0101, 0, 0.3299], ["La", "4i", 0.1858, 0, 0.1079], ["Au", "4i", 0.277, 0, 0.66], ["Sn", "4i", 0.3537, 0, 0.4425], ["Sn", "4i", 0.4756, 0, 0.1169]], "relaxed_in": "r²SCAN", "starting_structure": "a calculated one from the Alexandria database"}, "ground_state": {"method": "r²SCAN", "program": "dft", "energy_above_hull_meV_per_atom": 36}, "notes_on_the_results": {"notes": ["By their coarse meshes of k-points, the list's energies can be several meV off.", "The polarisation is averaged over about 0.1 eV, and is negative since it favours the minority spin.", "The magnetic order is undecided, since the lowest states are too close to rank with confidence. One of them has opposed spins and no net moment, and the values are for another.", "This is the lowest state found from 14 collinear starts. The list's distances and energies, per magnetic atom, are from rougher runs with fewer k-points, on the structure relaxed from parallel spins. With the full k-points, and relaxed only where that promised a gain, the best other state lies within 0.1 meV per magnetic atom of it. Most of the moment lies outside the spheres of the atoms that count as magnetic, so these energies aren't couplings between those atoms' spins. The list leaves out further states, from +32 up. The atoms that count as magnetic here are half of the La."]}}